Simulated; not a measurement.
{"formula": "Sc2MgSn2", "space_group": "P4/mbm", "property": "relaxed structure and formation energy", "method": {"name": "r²SCAN", "program": "dft", "known_error": "On alloys and other crystals with few anions or none in our tests, it missed measured formation enthalpies by 0.05 eV per atom and volumes by 1.5% on average. Its competing phases and elements may have used any of our builds. Put on one zero, their energies agreed within 0.13 meV per atom in nine of ten, but about one magnetic run in fifty ended in another state."}, "notes": ["A learned potential took the relaxation's first steps, and DFT finished it. No distortion of lower symmetry was looked for, except any that an order of spins or orbitals brings, so the crystal may be unstable against one.", "The values with spin–orbit coupling rest on a further run, with no atom moved. All the others leave it out.", "The hull is built from a list of measured and predicted phases of these elements, in the same method. Most of those were relaxed by a learned potential and then loosely by DFT, which in a few left the potential's cell as it was.", "In our tests the cohesive energies of 22 transition metals missed by 0.4 eV per atom on average, and a compound carries its elements' errors in proportion.", "The states at the Fermi level are averaged over about 0.1 eV.", "The formation energy is relative to hcp Sc (ferromagnetic in r²SCAN, unlike the real metal; the moments lower that metal by about 40 meV per Sc atom), hcp Mg and grey Sn.", "Our list of phases has no other structure of this formula, so none was compared.", "r²SCAN puts grey tin, the reference for Sn, about 0.1 eV per atom too far below white tin, the metal (against the real difference in Mehl et al., arXiv:2010.07168). So a metal's formation energy can be about 0.1 eV too high for each Sn atom, as our fit to measured intermetallics also finds, with a wide scatter. That changes its energy above the hull only where elemental Sn is a competing phase."], "values": {"formation_energy_eV_per_atom": -0.55, "energy_above_hull_meV_per_atom": 49, "cohesive_energy_eV_per_atom": 3.81, "band_gap_eV": 0.0, "states_at_fermi_level_per_eV_per_atom": 0.37, "unenhanced_sommerfeld_coefficient_mJ_per_K2_per_mol_of_atoms": 0.87, "density_g_per_cm3": 5.01, "volume_Å3_per_atom": 23.3, "magnetic_order": "none", "formation_energy_with_spin_orbit_eV_per_atom": -0.552, "band_gap_with_spin_orbit_eV": 0.0, "states_at_fermi_level_with_spin_orbit_per_eV_per_atom": 0.37, "dimensions_of_bonding": 3, "is_polar": false, "nearest_neighbours_Å": {"Sn–Sn": 2.81, "Mg–Sn": 2.9, "Sc–Sn": 2.93}, "neighbours": {"Sc": "6 Sn (2 at 2.93 and 4 at 3.11 Å), 4 Mg at 3.47 Å and 1 Sc at 3.64 Å", "Mg": "4 Sn at 2.90 Å and 8 Sc at 3.47 Å [distorted cuboctahedron]", "Sn": "1 Sn at 2.81 Å, 2 Mg at 2.90 Å and 6 Sc (2 at 2.93 and 4 at 3.11 Å)"}, "lowest_mixture_of_other_formulas": [{"formula": "Sc6Sn5", "space_group": "Ibam", "share_of_atoms": 0.55, "formation_energy_eV_per_atom": -0.729, "structure_is_from": "the Materials Project"}, {"formula": "ScMgSn", "space_group": "I4/mmm", "share_of_atoms": 0.3, "formation_energy_eV_per_atom": -0.531, "structure_is_from": "our own calculations"}, {"formula": "Mg2Sn", "space_group": "Fm-3m", "share_of_atoms": 0.15, "formation_energy_eV_per_atom": -0.26, "structure_is_from": "the Materials Project"}], "energy_above_that_mixture_meV_per_atom": 49}, "structure": {"cell": {"a": 7.443, "c": 4.205}, "sites": [["Sc", "4g", 0.1728, 0.6728, 0], ["Mg", "2b", 0, 0, 0.5], ["Sn", "4h", 0.3666, 0.8666, 0.5]], "relaxed_in": "r²SCAN", "before_relaxation": {"source": "a calculated one from the Alexandria database", "space_group": "P4/mbm", "cell": {"a": 7.468, "c": 4.211}, "sites": [["Sc", "4g", 0.1717, 0.6717, 0], ["Mg", "2b", 0, 0, 0.5], ["Sn", "4h", 0.366, 0.866, 0.5]]}}, "notes_on_the_results": {"notes": ["No lower state came from starting with parallel spins."]}, "run_times": {"relaxation_and_ground_state": ["The learned potential PET-MAD, first guess at the structure, which DFT may not use (10 atoms): 16 s on 4 vCPUs (AMD EPYC).", "r²SCAN single point, 5 runs (10 atoms): from 9 s (160 k-points, light settings) to 17 s (384 k-points) on 4 vCPUs (AMD EPYC), summing to 71 s.", "r²SCAN relaxation (10 atoms, 160 k-points, 4 steps): 18 s on 4 vCPUs (AMD EPYC).", "r²SCAN single point with band energies (10 atoms, 192 k-points, bands at 118 k-points): 9 s on 16 vCPUs (AMD EPYC).", "r²SCAN single point with density of states (10 atoms, 108 k-points, 864-point k-mesh for the density of states): 21 s on 4 vCPUs (AMD EPYC).", "r²SCAN+SOC single point with density of states (10 atoms, 108 k-points, 864-point k-mesh for the density of states): 22 s on 16 vCPUs (AMD EPYC).", "Together these used 17 vCPU-minutes."]}}